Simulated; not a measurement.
{"formula": "Rb2MgPu3O12", "space_group": "P-1", "property": "Bader charges", "method": {"name": "r²SCAN+U (U = 1 eV on Pu), with Bader's analysis of the density", "program": "our DFT code", "known_error": "In our tests on over 100 crystals, our DFT code's and VASP's mean charges of an element differed by 0.01 e in the median, and by about 0.3 e at most, in perchlorates, where our DFT code's match a calculation with all the electrons."}, "notes": ["Sites are numbered by element in the order of the structure's list, and are given only where an element's atoms differ by 0.05 e or more.", "A Bader charge is not an oxidation state: in a salt it's usually smaller, and in an alloy it also counts how the atoms share the space.", "Our own script averages the atoms' charges, and gives any maximum of the density on a bond between two like atoms of a non-metal or metalloid to those atoms.", "The values leave out spin–orbit coupling.", "The remaining notes are on the crystal's structure and ground state.", "With spin–orbit coupling a gap in r²SCAN+U is usually too narrow, so it needn't be nearer the real one than the gap without.", "r²SCAN+U can choose the wrong magnetic order, or give one to a crystal that really has none.", "With a U, an order of the f orbitals can distort a crystal far more than it really does."], "caution": "The crystal's structure or ground state is in some doubt; see the notes after the results.", "values": {"mean_charges_e": {"Rb": 0.93, "Mg": 1.78, "Pu": 2.77, "O": -1.0}, "charges_of_unlike_sites_e": {"Pu1": 2.8, "Pu2": 2.8, "Pu3": 2.73, "O1": -0.97, "O2": -1.01, "O3": -0.98, "O4": -0.99, "O5": -0.98, "O6": -1.05}, "mean_basin_volumes_Å3": {"Rb": 30.9, "Mg": 4.6, "Pu": 13.5, "O": 16.4}}, "structure": {"cell": {"a": 7.276, "b": 7.345, "c": 7.368, "alpha": 64.94, "beta": 64.62, "gamma": 64.95}, "sites": [["Rb", "2i", 0.3666, 0.3842, 0.3569], ["Mg", "1a", 0, 0, 0], ["Pu", "1b", 0, 0, 0.5], ["Pu", "1c", 0, 0.5, 0], ["Pu", "1d", 0.5, 0, 0], ["O", "2i", 0.0444, 0.0733, 0.6853], ["O", "2i", 0.055, 0.6625, 0.6954], ["O", "2i", 0.07, 0.6851, 0.0511], ["O", "2i", 0.302, 0.9363, 0.3528], ["O", "2i", 0.3212, 0.9484, 0.9248], ["O", "2i", 0.3316, 0.3183, 0.9347]], "relaxed_in": "r²SCAN+U (U = 1 eV on Pu)", "starting_structure": "a calculated one from the Alexandria database"}, "ground_state": {"method": "r²SCAN+U", "program": "our DFT code", "energy_above_hull_meV_per_atom": 69, "magnetic_order": "ferrimagnetic", "kind_of_order_is_decided_in_this_method": false}, "notes_on_the_results": {"notes": ["The remaining notes are on the crystal's structure and ground state.", "The crystal's relaxation began in space group R-3m with 18 atoms in the primitive cell, and didn't keep that symmetry.", "The ground state's moments on plutonium are the spins alone, without the orbital moments that spin–orbit coupling brings. The real moments on plutonium, and their order, may be quite different, or they may vanish.", "The magnetic order is undecided, since the lowest states are too close to rank with confidence."]}, "run_times": {"this_property": ["Our DFT code, r²SCAN+U single point with Bader charges (18 atoms, 144 k-points, spin-polarised): 97 s on 16 vCPUs (Intel Xeon)."]}}